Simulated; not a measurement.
{"formula": "ScHfFeRh", "space_group": "P4mm", "property": "orbital make-up of the electronic states", "method": {"name": "r²SCAN, with Löwdin's projections of the states", "program": "our DFT code", "known_error": "In our tests on 61 crystals, our DFT code and VASP agreed within 0.05 eV on a centre and 1 point on a share nine times in ten, but another choice of orbitals often changes a share by 10 to 60% of itself, and typically moves a centre by 0.1 eV, or by 0.3 for an early metal's d and 0.7 for a metal's p."}, "notes": ["Our DFT code projects the states on free atoms' orbitals, made orthogonal by Löwdin's method, and our own script averages over energy, so counts and shares are approximate.", "A shell's centre is the mean energy of the middle 80% of its filled states, over all its element's atoms, and its marks are the means around their 10% and 90% points. Its count includes its share of the bonds, so a formally empty shell has one too.", "Energies are from the Fermi level, and states are counted down to −12 eV, or −17 for Sc 3d and Hf 5d. A shell may have gaps between its marks, so its centre is a mean and needn't be a level. Weight in a distant band can pull a mark far out, and the centre too.", "Densities of states are of both spins, and are converged to about 5%, except beside narrow peaks and in dips. Those at the Fermi level are averaged over about 0.1 eV, so beside a steep edge they take in its tail.", "The rest of the states lies in shells that aren't named, such as most elements' outer s, or in no orbital, as between the atoms. Most metals' empty p shells aren't projected on, so their neighbours' counts and shares take in part of that weight.", "The d shell of Sc is wide enough to take in part of the neighbours' states, so its weight in the filled states and at the Fermi level can be too high.", "These states are calculated without spin–orbit coupling, which would split Hf 5d.", "The remaining notes are on the crystal's structure and ground state.", "r²SCAN puts the magnetic metals Cr, Fe and Co too low in energy beside many of their compounds, so one that has been made can seem unstable, most of all where that element is among its competing phases.", "r²SCAN can give a metal moments that are too large, or that the real one lacks, and can choose the wrong order."], "values": {"filled_shells": {"Sc 3d": {"electrons_per_atom": 1.8, "centre_eV": -2.11, "lower_mark_eV": -4.0, "upper_mark_eV": -0.8}, "Hf 5d": {"electrons_per_atom": 3.0, "centre_eV": -2.67, "lower_mark_eV": -4.4, "upper_mark_eV": -1.0}, "Fe 3d": {"electrons_per_atom": 7.0, "centre_eV": -1.48, "lower_mark_eV": -2.8, "upper_mark_eV": -0.7}, "Rh 4d": {"electrons_per_atom": 8.4, "centre_eV": -3.08, "lower_mark_eV": -4.3, "upper_mark_eV": -1.6}}, "states_at_the_fermi_level_per_eV_per_atom": 0.28, "mean_states_per_eV_per_atom_in_ranges_from_the_fermi_level": {"−1.5 to 0 eV": 1.11, "−0.3 to 0 eV": 0.25, "0 to 0.3 eV": 0.33, "0 to 1.5 eV": 0.71}, "shares_at_the_fermi_level_percent": {"Fe 3d": 33, "Rh 4d": 16, "Hf 5d": 14, "Sc 3d": 13, "the rest": 24}, "states_at_the_fermi_level_per_eV_per_atom_of_its_element": {"Sc 3d": 0.14, "Hf 5d": 0.15, "Fe 3d": 0.37, "Rh 4d": 0.18}}, "structure": {"cell": {"a": 3.165, "c": 6.427}, "sites": [["Sc", "1a", 0, 0, 0], ["Hf", "1a", 0, 0, 0.4787], ["Fe", "1b", 0.5, 0.5, 0.2509], ["Rh", "1b", 0.5, 0.5, 0.7379]], "relaxed_in": "r²SCAN", "starting_structure": "a calculated one from the Alexandria database"}, "ground_state": {"method": "r²SCAN", "program": "our DFT code", "energy_above_hull_meV_per_atom": 86, "magnetic_order": "antiferromagnetic"}, "notes_on_the_results": {"notes": ["Within 1.5 eV of the Fermi level the density of states, per eV and atom and averaged over about 0.1 eV, is highest (1.97) at −1.20 eV. It stays above half of that from −1.93 to −0.63 eV, which reaches beyond those 1.5 eV. Within 1.5 eV of the Fermi level it is lowest (0.23) at −0.20 eV."]}, "run_times": {"this_property": ["Our DFT code, r²SCAN single point with density of states, 2 runs (8 atoms, 2,310-point k-mesh for the density of states, spin-polarised): 78 s (396 k-points) and 2.6 min (1,377 k-points) on 16 vCPUs (AMD EPYC)."]}}